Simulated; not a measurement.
{"formula": "Y2Te3", "space_group": "R-3m", "property": "point defect", "of": {"defect": "Zr on Y's site"}, "method": {"name": "r²SCAN+rVV10 supercell at one k-point, searched from several starting structures in PBEsol, corrected for its size, and set against HSE06's band edges", "program": "VASP 6.6.1, with our DFT code for the band edges and the permittivity, and pydefect 0.10.1 for the correction"}, "notes": ["Charges from +1 to −1 were calculated, in a supercell of 50 atoms whose images lie 11.5 Å apart. There, at one mean-value k-point, away from Γ, VASP relaxed eleven defect structures with PBEsol, and then, with r²SCAN+rVV10, the best at each charge that the defect held. A relaxation stops, often at its first step in the second functional, once it is predicted to gain under 4 meV more in the first or 8 meV in the second, and that gain is counted. One that runs out of steps may have up to 50 meV left. The size correction (after Kumagai and Oba) uses a static permittivity of 7.7 to 17.2 by axis.", "The remaining notes are on the crystal's structure and ground state.", "The gap in r²SCAN+rVV10 is typically 20 to 30% too narrow, by our tests.", "With spin–orbit coupling a gap in r²SCAN+rVV10 is usually too narrow, so it needn't be nearer the real one than the gap without."], "caution": "Some of these results are doubtful; see the notes after them.", "values": {"host_band_gap_eV": 1.51, "stable_charges": [1, 0], "further_charges_may_be_stable": true, "transition_levels": [{"charges": "+1/0", "above_valence_band_eV": 1.19, "below_conduction_band_eV": 0.32}], "formation_energy_with_fermi_level_at_valence_band_top_eV": {"+1": -0.23, "0": 0.96, "-1": 2.59}, "formation_energy_with_fermi_level_in_mid_gap_eV": 0.52, "growth_for_these_energies": {"favours_the_defect": "most", "chemical_potentials_from_elements_at_0_K_eV": {"Zr": -1.94, "Y": -3.1}, "in_equilibrium_with": ["solid Y₃Te₄ (structure by analogy)", "solid ZrTe₂ from the Materials Project"]}, "unpaired_electrons": {"+1": 0, "0": 1}, "capture_of_a_carrier": {"charge_before": 0, "captures": "hole", "zero_phonon_line_eV": 1.19, "relaxation_energy_eV": 0.18, "mean_phonon_energy_meV": 19, "huang_rhys_factor": 9.0, "classical_barrier_to_nonradiative_capture_eV": 1.48, "emission_peak_if_radiative_eV": 1.02, "emission_width_at_300_K_eV": 0.23}}, "structure": {"cell": {"a": 4.365, "c": 31.413}, "sites": [["Y", "6c", 0, 0, 0.3969], ["Te", "3a", 0, 0, 0], ["Te", "6c", 0, 0, 0.2196]], "relaxed_in": "r²SCAN+rVV10", "starting_structure": "a calculated one from the Alexandria database"}, "ground_state": {"method": "r²SCAN+rVV10", "program": "our DFT code", "energy_above_hull_meV_per_atom": 74, "magnetic_order": "none"}, "notes_on_the_results": {"notes": ["Aligned by the mean electrostatic potential, HSE06's valence-band top lies 0.20 eV below r²SCAN+rVV10's, and its conduction-band bottom 0.10 eV above r²SCAN+rVV10's, whose gap is 1.22 eV with the supercell's settings. These values leave out spin–orbit coupling, which narrows the ground state's gap by 0.21 eV. Unless it is said below, a deep level stays put while those edges move, so its depth changes by that edge's shift.", "No negative state was found to be stable in the gap (though the crossing (0/−1) lies only 0.12 eV inside the conduction band).", "At a charge of +1, it has 6 Te at 2.81 to 3.15 Å, where Y had 6 Te at 2.97 to 3.22 Å. At a charge of 0, with one unpaired electron and 71% of the atoms' spin on one Zr, it has 6 Te at 2.85 to 3.17 Å, where Y had 6 Te at 2.97 to 3.22 Å.", "At a charge of 0 the defect can capture a hole from the valence-band top, which frees 1.19 eV. The atoms then move, by 1.9 amu^½ Å in mass-weighted distance, and give 0.18 eV to phonons, so the emission peaks at 1.02 eV. Of that relaxation, 0.08 eV is the correction for the cell's size, mostly for the ions' polarisation beyond it. The motion and its forces are only those within the cell. By the forces that set off that motion, the phonons' mean energy is 19 meV, and so the Huang–Rhys factor is 9.0. That makes the band 0.14 eV wide at half its height in the cold, and 0.23 eV at 300 K. The two states' parabolas cross 1.5 eV up, which is the classical barrier to capture without light. Any error in HSE06's gap passes into these energies. Stiff modes rule the phonons' mean energy, so the Huang–Rhys factor is a lower bound. This isn't the light of a transition within Zr's own d or f shells, which wasn't calculated. In our tests in GaN, this method's emission peaks were 0.15 to 0.9 eV too low.", "Where Zr has a partly filled d or f shell, its levels are less sure, since r²SCAN misplaces such a shell. At a charge of −1 the extra electrons spread widely from each of the search's usual starting structures that settled in PBEsol, whose conduction band lies too low. So four distorted starting structures were relaxed again at a k-point where that band lies 0.17 eV higher. The lowest structure that kept those electrons localised gave no such state back at the usual k-point, with its atoms held. A DX centre isn't ruled out.", "With the Fermi level less than 0.23 eV above the valence-band top its energy is below zero, so it would form until it had pushed the Fermi level back.", "At a charge of −1, where it isn't stable, the last carriers may be the band's own, which only so small a cell holds near the defect. Only the nearest neighbours are listed, so longer bonds may be left out.", "The remaining notes are on the crystal's structure and ground state.", "The crystal lies 74 meV per atom above another structure of this formula, one from the Materials Project in space group Fddd."], "on_the_method": {"known_error": "Twenty donors' levels were 0.15 eV from measured ones on average, but the seven deeper than 0.1 eV were 0.4 off and the worst 1.4; formation energies were 0.5 eV off for Schottky and Frenkel pairs, nearly all in halides, and a like calculation of neutral oxygen vacancies was 0.8 eV off."}}, "run_times": {"this_property": ["Our DFT code, r²SCAN single point, 2 runs (5 atoms): 5 s (64 k-points) and 9 s (338 k-points) on 4 vCPUs (Intel Xeon).", "Our DFT code, r²SCAN single point with band energies, 4 runs (5 atoms): from 7 s (64 k-points, bands at 19 k-points) to 9 s (64 k-points, bands at 49 k-points) on 4 vCPUs (Intel Xeon), summing to 31 s.", "Our DFT code, HSE06 single point with band energies (5 atoms, 100 k-points, bands at 4 k-points): 80 s on 16 vCPUs (Intel Xeon).", "Our DFT code, r²SCAN DFPT Γ-point phonons, permittivity and Born charges with their ground state (5 atoms, 100 k-points, 500-point k-mesh for the density and further k-points of its own for the field's response): 71 s on 16 vCPUs (Intel Xeon).", "pydefect, finite-size charge corrections, 15 runs: 2 to 3 s each on 4 vCPUs (AMD EPYC), summing to 32 s.", "Its runs, timed or not, include those on the perfect crystal, and any on an element, but not those behind its hull of competing phases."]}}